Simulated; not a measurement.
{"formula": "Zr3Pd3Bi4", "space_group": "I-43d", "property": "band gap", "method": {"name": "HSE06, without phonons or spin–orbit coupling, but for the values that name the coupling", "program": "dft", "known_error": "In our tests on nine compounds of Pd, Pt or Ir without moments, none an oxide, fluoride or chloride, HSE06 missed the measured gap by 0.3 eV on average, either way."}, "notes": ["HSE06's band edges were sought on its k-mesh, at points where the ground state's bands lie at or near their edges, and where its own levels pointed to a narrower gap. So a place that symmetry doesn't fix is usually taken from those bands, and is only rough.", "The change that spin–orbit coupling makes to the gap is from HSE06 made self-consistent with it.", "Coordinates of k are in the reciprocal axes of the conventional cell."], "caution": "The crystal's structure or ground state is in some doubt; see the notes after the results.", "structure": {"cell": {"a": 9.62}, "sites": [["Zr", "12a", 0.375, 0, 0.25], ["Pd", "12b", 0.875, 0, 0.25], ["Bi", "16c", 0.0921, 0.0921, 0.0921]], "relaxed_in": "r²SCAN", "starting_structure": "a calculated one from the Alexandria database"}, "values": {"band_gap_eV": 0.77, "gap_type": "indirect", "valence_top_at": "near k = (0.5, 0, 0)", "conduction_bottom_at": "Γ", "least_direct_gap_eV": 1.01, "least_direct_gap_at": "near k = (0.5, 0, 0)", "band_gap_with_spin_orbit_eV": 0.64, "least_direct_gap_with_spin_orbit_eV": 0.86}, "ground_state": {"method": "r²SCAN", "program": "dft", "energy_above_hull_meV_per_atom": 85, "band_gap_eV": 0.65, "band_gap_with_spin_orbit_eV": 0.54, "magnetic_order": "none"}, "notes_on_the_results": {"notes": ["The coupling changes the ground state's gap by at most a third, and on average narrows its direct gaps by under a third of the least one, so the bands are taken not to be inverted by it.", "The remaining notes are on the crystal's structure and ground state.", "The ground state's band edges weren't searched for again with spin–orbit coupling, so its gap with that may be too wide."]}, "run_times": {"this_property": ["HSE06 single point with band energies, 3 runs (20 atoms): from 23 s (2×2×2 k-mesh, bands at 2 k-points) to 56 s (3×3×3 k-mesh, bands at 4 k-points) on 16 vCPUs (AMD EPYC), summing to 2.2 min.", "HSE06+SOC single point with band energies (20 atoms, 3×3×3 k-mesh, bands at 1 k-point): 3.4 min on 32 vCPUs (AMD EPYC).", "Together these used 2.4 vCPU-hours."]}}